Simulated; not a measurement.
{"formula": "LaCu2Ag", "space_group": "R-3m", "property": "Bader charges", "method": {"name": "r²SCAN, with Bader's analysis of the density", "program": "our DFT code", "known_error": "In our tests on over 100 crystals, our DFT code's and VASP's mean charges of an element differed by 0.01 e in the median, and by about 0.3 e at most, in perchlorates, where our DFT code's match a calculation with all the electrons."}, "notes": ["A Bader charge is not an oxidation state: in a salt it's usually smaller, and in an alloy it also counts how the atoms share the space.", "Our own script averages the atoms' charges, and gives any maximum of the density on a bond between two like atoms of a non-metal or metalloid to those atoms.", "Electrons between the atoms, as in an electride, count as an atom's unless the density has a maximum there."], "values": {"mean_charges_e": {"La": 1.45, "Cu": -0.46, "Ag": -0.53}, "mean_basin_volumes_Å3": {"La": 23.6, "Cu": 17.8, "Ag": 21.7}}, "structure": {"cell": {"a": 4.432, "c": 14.274}, "sites": [["La", "3a", 0, 0, 0], ["Cu", "6c", 0, 0, 0.2044], ["Ag", "3b", 0, 0, 0.5]], "relaxed_in": "r²SCAN", "starting_structure": "a calculated one from the Alexandria database"}, "ground_state": {"method": "r²SCAN", "program": "our DFT code", "energy_above_hull_meV_per_atom": 77, "magnetic_order": "none"}, "run_times": {"this_property": ["Our DFT code, r²SCAN single point with Bader charges (4 atoms, 2,700 k-points): 36 s on 4 vCPUs (Intel Xeon)."]}}